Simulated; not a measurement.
{"material": "amorphous Si₅₉N₃₆B₅ at 2.596 g/cm³", "nominal_atomic_percent": {"B": 5.0, "N": 36.0, "Si": 59.0}, "how_its_cells_were_made": "Learned potentials (NEPs) cooled 6 melts of about 100 atoms (starting temperature 3300 to 3900 K) at 7.2 to 34 K/ps, at the stated density. Of several coolings of each, the amorphous one of lowest energy was annealed by the learned potential PET-MAD. The amorphous ones were 5 from NEP89 and 1 from the NEP fitted to PBEsol. VASP, in r²SCAN+rVV10 without spin, then relaxed each glass's atoms at 0 K. Springs hindered gas molecules from forming while it was hot. The density is an input. So fast a quench leaves far more dangling bonds than a real film has, and the composition may really crystallise or unmix.", "cells": 6, "density": {"method": "It's an input.", "g_per_cm3": 2.6}, "pressure": {"method": "The static pressure at that density, in r²SCAN+rVV10 by our DFT code.", "known_error": "It was within 1.5 GPa of VASP's in 19 films. It depends on the quench, and isn't a prediction of a deposited film's stress.", "gpa": -0.6}, "thermal_conductivity": {"method": "Calculated by the harmonic theory of Allen and Feldman, in r²SCAN+rVV10 without spin, by our plane-wave PAW DFT code. That relaxed each cell's atoms again at its volume, to 0.003 eV/Å, and found its force constants by perturbation theory, at 500 eV and the k-point (¼, ¼, ¼). They were interpolated to 4×4×4 wavevectors, with the long-ranged forces of the Born charges. Those forces are left out in cells 1, 2, 4, 5 and 6, where the filled and empty levels at that k-point, which may be a defect's, lie within 0.5 eV, and the levels there are smeared by 0.05 eV. A mode's diffusivity sums its couplings to the others by the heat flux, and we gave that sum's delta function a Gaussian's standard deviation of 1.4 to 1.5 meV, which is four spacings of the lower half of the modes. The modes have Bose–Einstein statistics, and the structure is frozen at every temperature. Anharmonicity, the long free paths of sound waves, any electrons' heat and a film's interfaces are left out.", "known_error": "It failed its check, and can read far too low. For 17 films of silicon nitride, silicon and carbon at room temperature, it gave a median 0.7 of the measured value, and 0.4 to 1.0 for eight in ten. It told them apart no better than one constant does. Hydrogenated silicon came out at a third of the measured value, and a bulk diamond-like carbon at under a tenth. Three carbon films read 0.8 to 1.5 at room temperature, and 0.4 to 0.9 at 100 K.", "numerical_tests": "In tests on ten networks' cells, more k-points moved the value at 300 K by 1% or less, and the Born charges' forces by up to 3%. Twice the atoms raised silicon's by 11%. VASP's force constants, with our own sum, agreed within about 1% in one cell.", "cautions": ["Some of these results are doubtful; see the notes after them."], "at_300_k_w_per_m_k": 0.914, "its_standard_error_over_the_cells": 0.01, "by_cell_at_300_k_w_per_m_k": {"1": 0.917, "2": 0.971, "3": 0.897, "4": 0.868, "5": 0.904, "6": 0.928}, "thermal_diffusivity_at_300_k_mm2_per_s": 0.488, "by_temperature_w_per_m_k": {"100 K": 0.432, "150 K": 0.633, "200 K": 0.766, "250 K": 0.854, "300 K": 0.914, "400 K": 0.986, "500 K": 1.03, "600 K": 1.05}, "notes_on_the_results": {"cautions": ["In every cell, halving or doubling the Gaussian changes the value at 100 K by 12 to 17%."]}}, "minimum_thermal_conductivity": {"method": "Cahill and Pohl's formula, for comparison, with the speeds of sound from Voigt's averages of VASP's r²SCAN+rVV10 elastic constants. For those a learned potential proposed how the ions follow a strain.", "known_error": "For 17 films, the value at 300 K was a median 0.75 of the measured one, and 0.55 to 1.5 for eight in ten. It told them apart no better than one constant does.", "longitudinal_and_transverse_speeds_km_per_s": [8.77, 5.06], "at_300_k_w_per_m_k": 1.3, "at_high_temperature_w_per_m_k": 1.8}, "thermodynamics": {"method": "Our harmonic sums over the same r²SCAN+rVV10 modes of our DFT code, at constant volume.", "known_error": "They weren't checked against measurements. They leave out anharmonicity, expansion, the glass transition and the configurational entropy.", "heat_capacity_j_per_g_k": {"100 K": 0.223, "150 K": 0.386, "200 K": 0.523, "250 K": 0.633, "300 K": 0.721, "400 K": 0.846, "500 K": 0.925, "600 K": 0.976}, "vibrational_entropy_at_300_k_j_per_k_and_mole_of_atoms": 13.7, "zero_point_energy_mev_per_atom": 93.1}, "vibrations": {"method": "Our sums over the same harmonic r²SCAN+rVV10 modes and Allen–Feldman diffusivities of our DFT code, with the cells pooled. A participation ratio is 1 where all atoms share a mode's energy equally.", "known_error": "They weren't checked against measurements. In four cells of various glasses, VASP's wavenumbers agreed within about 5 cm⁻¹ (root mean square). So small a cell describes the lowest band poorly, and overstates a localised mode's participation ratio.", "columns": ["per cent of the modes", "their mean diffusivity in mm²/s", "per cent of the conductivity at 300 K", "their mean participation ratio at Γ", "per cent of the infrared intensity at Γ, by the Born charges of cell 3"], "by_wavenumber_per_cm": {"0 to 100": [2.2, 1.775, 12.1, 0.19, 0.1], "100 to 200": [13.0, 0.703, 28.0, 0.38, 0.8], "200 to 300": [13.7, 0.648, 25.1, 0.48, 1.5], "300 to 400": [15.4, 0.474, 18.5, 0.48, 2.8], "400 to 500": [15.2, 0.294, 9.9, 0.38, 5.2], "500 to 600": [9.0, 0.211, 3.5, 0.28, 3.9], "600 to 700": [6.5, 0.144, 1.4, 0.22, 4.4], "700 to 800": [5.2, 0.057, 0.3, 0.11, 20.5], "800 to 900": [7.7, 0.076, 0.5, 0.13, 30.9], "900 to 1000": [6.7, 0.084, 0.4, 0.14, 14.5], "1000 to 1100": [2.8, 0.049, 0.1, 0.08, 1.6], "1100 to 1200": [1.1, 0.017, 0.0, 0.05, 6.6], "1200 to 1300": [1.2, 0.023, 0.0, 0.04, 5.4], "1300 to 1400": [0.6, 0.012, 0.0, 0.04, 1.7]}}, "run_times": ["r²SCAN+rVV10 relaxation, perturbation theory and Allen–Feldman sums in our DFT code, 5 runs (98 to 102 atoms): 526 to 825 s each on 16 vCPUs (AMD EPYC).", "r²SCAN+rVV10 relaxation, perturbation theory with a field and Allen–Feldman sums in our DFT code (98 atoms): 692 s on 16 vCPUs (AMD EPYC)."]}